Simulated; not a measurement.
{"formula": "Y2Hf2O7", "space_group": "Fd-3m", "property": "electronic permittivity and Born charges", "method": {"name": "HSE06 perturbation theory, with the ions held, on the structure from r²SCAN", "program": "dft", "known_error": "In our tests of HSE06 on 19 crystals without moments, the electronic permittivity was typically 2% from the measured one, and at worst 35% too low."}, "notes": ["The indices and the reflectance, at normal incidence, hold well below the gap and above the vibrations, and the polarisability is by Clausius and Mossotti's relation.", "Tensors have x along a and y in the plane of a and b, and a Born tensor is that of the atom at its site's listed position, with a row for each direction of the field. An element's sites are numbered in the structure's order.", "The structure's stability wasn't tested in HSE06.", "The values leave out spin–orbit coupling.", "The remaining notes are on the crystal's structure and ground state.", "The gap in r²SCAN is typically 20 to 30% too narrow, by our tests."], "structure": {"origin_choice": 2, "cell": {"a": 10.457}, "sites": [["Y", "16c", 0, 0, 0], ["Hf", "16d", 0.5, 0.5, 0.5], ["O", "8a", 0.125, 0.125, 0.125], ["O", "48f", 0.4117, 0.125, 0.125]], "relaxed_in": "r²SCAN", "starting_structure": "a calculated one from the Materials Project"}, "values": {"electronic_permittivity": 3.97, "refractive_index": 1.99, "principal_refractive_indices": [1.992, 1.992, 1.992], "birefringence": 0.0, "reflectance_below_the_gap": 0.11, "electronic_polarisability_Å3_per_formula_unit": 17.0, "electronic_permittivity_tensor": [[3.97, 0, 0], [0, 3.97, 0], [0, 0, 3.97]], "born_charges_e": [{"site": "Y", "mean": 3.86}, {"site": "Hf", "mean": 5.32, "tensor": [[5.32, -0.38, -0.38], [-0.38, 5.32, -0.38], [-0.38, -0.38, 5.32]]}, {"site": "O1", "mean": -2.59}, {"site": "O2", "mean": -2.63, "tensor": [[-2.39, 0, 0], [0, -2.75, -0.87], [0, -0.87, -2.75]]}]}, "ground_state": {"method": "r²SCAN", "program": "dft", "energy_above_hull_meV_per_atom": 34, "magnetic_order": "none"}, "run_times": {"this_property": ["HSE06 single point (22 atoms, 2×2×2 k-mesh): 9 s on 16 vCPUs (AMD EPYC).", "HSE06 DFPT permittivity and Born charges with their ground state (22 atoms, 2×2×2 k-mesh, 4×4×4 k-mesh for the field's response in a reduced basis, 2×2×2 k-mesh for the exact exchange in that response): 11 min on 16 vCPUs (AMD EPYC).", "Together these used 3.0 vCPU-hours."]}}